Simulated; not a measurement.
{"formula": "BaSbSe2F", "space_group": "P-1", "property": "effective masses", "method": {"name": "r²SCAN+rVV10 without spin–orbit coupling or phonons, as the bare bands' conductivity masses, averaged over each edge's carriers at 300 K", "program": "The DFT code and BoltzTraP2 26.3.1", "known_error": "We have no test on bands as narrow as its holes', whose masses depend strongly on the functional, and whose real carriers often hop as small polarons, while in our tests the electrons' masses of 12 semiconductors were 8% off HSE06's."}, "notes": ["The layers lie in the ab plane.", "A carrier's mass is the harmonic mean over directions.", "The distance to the next band is the least at one k-point, among the states within 0.1 eV of the edge.", "Spin–orbit coupling on its heavy atoms can change the masses markedly.", "Coordinates of k are in the reciprocal axes of the conventional cell.", "The remaining notes are on the crystal's structure and ground state.", "The gap in r²SCAN+rVV10 is typically 20 to 30% too narrow, by our tests."], "caution": "Some of these results are doubtful; see the notes after them.", "structure": {"cell": {"a": 6.23, "b": 6.332, "c": 13.815, "alpha": 85.1, "beta": 85.35, "gamma": 89.83}, "sites": [["Ba", "2i", 0.228, 0.476, 0.1078], ["Ba", "2i", 0.272, 0.0154, 0.8935], ["Sb", "2i", 0.2351, 0.9694, 0.3745], ["Sb", "2i", 0.2696, 0.621, 0.6253], ["Se", "2i", 0.1554, 0.3748, 0.3823], ["Se", "2i", 0.2114, 0.957, 0.1945], ["Se", "2i", 0.2876, 0.5282, 0.8044], ["Se", "2i", 0.3372, 0.03, 0.6284], ["F", "2i", -0.0001, 0.7511, 0.0016], ["F", "2i", 0.5003, 0.746, 0.0018]], "relaxed_in": "r²SCAN+rVV10", "starting_structure": "a measured one from the Crystallography Open Database"}, "values": {"electron_mass_mₑ": 0.52, "electron_masses_by_direction_mₑ": {"along b": 0.21, "along a": 1.0, "normal to the ab plane": 37}, "electron_mass_within_layers_mₑ": 0.35, "electron_density_of_states_mass_mₑ": 1.1, "effective_density_of_conduction_states_at_300_K_per_cm3": 2.7e+19, "conduction_bottom_at": "zone-boundary point k = (0, 0.5, 0)", "distance_to_the_next_conduction_band_eV": 0.32, "hole_mass_mₑ": 3.1, "hole_masses_by_direction_mₑ": {"at 9° from [1−10]": 1.9, "at 8° from [110]": 2.6, "normal to the ab plane": 19}, "hole_mass_within_layers_mₑ": 2.2, "hole_density_of_states_mass_mₑ": 5.4, "effective_density_of_valence_states_at_300_K_per_cm3": 3.2e+20, "valence_top_at": "near k = (0.22, 0.17, −0.13)", "distance_to_the_next_valence_band_eV": 0.02}, "ground_state": {"method": "r²SCAN+rVV10", "program": "dft", "energy_above_hull_meV_per_atom": 0, "magnetic_order": "none"}, "notes_on_the_results": {"notes": ["A check of the slopes at some points suggests that the interpolation makes the holes about 10% too heavy."]}, "run_times": {"this_property": ["r²SCAN+rVV10 single point with band energies, 6 runs (20 atoms, 18 k-points): from 7 s (bands at 1 k-point) to 50 s (bands at 320 k-points) on 16 vCPUs (AMD EPYC), summing to 3.6 min.", "BoltzTraP2, band interpolation and Boltzmann transport (20 atoms, 9 bands, 579 irreducible k-points): 8 s on 4 vCPUs (AMD EPYC).", "Together these used 58 vCPU-minutes."]}}